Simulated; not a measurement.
{"formula": "TiNiSn", "space_group": "F-43m", "property": "the elastic constants, and the bulk, shear and Young's moduli", "method": {"name": "small strains, starting from the crystal as relaxed in PBE+D3", "program": "our DFT code", "run_in": "PBE+D3", "as_run": ["Our DFT code strained the relaxed crystal, in PBE+D3."], "in_general": "The cell is strained slightly along each independent direction, its atoms are relaxed, and the elastic constants are read from the stresses, in the ground state's own method and magnetic order. The moduli are Hill's means for a dense polycrystal at 0 K. They say how a perfect crystal gives at first, and nothing of when it yields or breaks. Our DFT code, VASP or ABINIT gives the forces and stresses, and our own scripts fit the constants to them. Outside our DFT code they also relax the atoms, and they correct VASP's stress for its cutoff."}, "notes": ["Our DFT code strained the relaxed crystal, in PBE+D3."], "values": {"bulk_modulus_in_GPa": 136, "shear_modulus_in_GPa": 74, "Young's_modulus_in_GPa": 188}, "structure": {"cell": {"a": 5.88}, "sites": [["Ti", "4a", 0, 0, 0], ["Ni", "4c", 0.25, 0.25, 0.25], ["Sn", "4b", 0.5, 0.5, 0.5]], "relaxed_in": "PBE+D3", "starting_structure": "a calculated one from the Materials Project"}, "notes_on_the_results": {"notes": ["Elastic constants in GPa (atoms relaxed under strains of about 1%): C₁₁ = 242, C₁₂ = 83.4, C₄₄ = 70.5.", "A polycrystal, by Hill's mean: bulk modulus 136 GPa, shear modulus 73.9 GPa, Young's modulus 188 GPa, Poisson's ratio 0.27."]}, "run_times": {"this_calculation": ["Our DFT code, PBE+D3 relaxation in a fixed cell for the elastic constants, 2 runs (3 atoms, 18×18×18 k-mesh, 4 steps): 64 to 81 s each on 16 vCPUs (Intel Xeon)."]}}